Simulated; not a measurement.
{"formula": "Na5Fe3F14", "space_group": "P2_1/c", "property": "band gap", "method": {"name": "HSE06, without phonons or spin–orbit coupling", "program": "dft", "known_error": "In our tests on 44 magnetic insulators of 3d metals, HSE06 missed the measured gap, mostly an edge of absorption, by 0.7 eV on average, and was usually too wide."}, "notes": ["Excitations within a partly filled d shell can absorb light far below this gap.", "Coordinates of k are in the reciprocal axes of the conventional cell.", "The remaining notes are on the crystal's structure and ground state.", "r²SCAN+U can choose the wrong magnetic order, or give one to a crystal that really has none."], "caution": "The crystal's structure or ground state is in some doubt; see the notes after the results.", "values": {"band_gap_eV": 4.67, "gap_type": "direct", "valence_top_at": "zone-boundary point k = (0.5, 0.5, −0.5)", "conduction_bottom_at": "zone-boundary point k = (0.5, 0.5, −0.5)", "least_direct_gap_eV": 4.67, "sizes_of_the_largest_moments_within_atomic_spheres_μB": {"Fe": 4.11, "F": 0.11}}, "measured": ["Measured on Na5Fe3F14 (γ, P42212): ordered moment 5.2 μB (for Fe, neutron diffraction)."], "structure": {"cell": {"a": 7.385, "b": 7.293, "c": 12.623, "beta": 124.91}, "sites": [["Na", "2a", 0, 0, 0], ["Na", "4e", 0.0086, 0.2403, 0.735], ["Na", "4e", 0.4942, 0.6913, 0.2517], ["Fe", "2b", 0.5, 0, 0], ["Fe", "2c", 0, 0, 0.5], ["Fe", "2d", 0.5, 0, 0.5], ["F", "4e", 0.1145, 0.6557, 0.1479], ["F", "4e", 0.1455, 0.2138, 0.6063], ["F", "4e", 0.1811, 0.005, 0.8832], ["F", "4e", 0.2525, 0.5789, 0.0007], ["F", "4e", 0.3052, 0.0601, 0.3224], ["F", "4e", 0.4556, 0.5688, 0.6308], ["F", "4e", 0.4927, 0.2524, 0.0551]], "relaxed_in": "r²SCAN+U (U = 2.5 eV on Fe)", "starting_structure": "a measured one from the Crystallography Open Database"}, "ground_state": {"method": "r²SCAN+U", "program": "dft", "energy_above_hull_meV_per_atom": 9, "band_gap_eV": 3.34, "magnetic_order": "ferrimagnetic", "kind_of_order_is_decided_in_this_method": false}, "notes_on_the_results": {"notes": ["Both edges belong to the majority spin.", "The remaining notes are on the crystal's structure and ground state.", "The magnetic order is undecided, since the lowest states are too close to rank with confidence."]}, "run_times": {"this_property": ["HSE06 single point with band energies (44 atoms, 12 k-points, bands at 6 k-points, spin-polarised): 65 s on 32 vCPUs (AMD EPYC)."]}}